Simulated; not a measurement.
{"formula": "LiGd2RhO6", "space_group": "P2_1/c", "property": "relaxed structure and formation energy", "method": {"name": "r²SCAN", "program": "dft", "known_error": "On oxides and halides in our tests, it missed measured formation enthalpies by 0.07 eV per atom and volumes by 1% on average. Its competing phases and elements may have used any of our builds. Put on one zero, their energies agreed within 0.13 meV per atom in nine of ten, but about one magnetic run in fifty ended in another state."}, "notes": ["A learned potential took the relaxation's first steps, and DFT finished it. No distortion of lower symmetry was looked for, except any that an order of spins or orbitals brings, so the crystal may be unstable against one.", "The hull is built from a list of measured and predicted phases of these elements, in the same method. Most of those were relaxed by a learned potential and then loosely by DFT, which in a few left the potential's cell as it was.", "In our tests the cohesive energies of 22 transition metals missed by 0.4 eV per atom on average, and a compound carries its elements' errors in proportion.", "A label such as O1 counts that element's sites, in the structure's order.", "The formation energy is relative to bcc Li, ferromagnetic hcp Gd, fcc Rh and O₂ molecules.", "Our list of phases has no other structure of this formula, so none was compared.", "Without a U, r²SCAN can turn an insulating oxide or halide with moments into a metal.", "The calculation leaves out spin–orbit coupling, which is strong on Rh, and can change or remove the moments, and with them the order and any gap.", "r²SCAN can give a metal moments that are too large, or that the real one lacks, and can choose the wrong order."], "caution": "Some of these results are doubtful; see the notes after them.", "structure": {"cell": {"a": 5.286, "b": 5.703, "c": 9.143, "beta": 124}, "sites": [["Li", "2a", 0, 0, 0], ["Gd", "4e", 0.2266, 0.0796, 0.7457], ["Rh", "2d", 0.5, 0, 0.5], ["O", "4e", 0.141, 0.1834, 0.448], ["O", "4e", 0.2749, 0.7105, 0.4452], ["O", "4e", 0.3579, 0.0348, 0.2508]], "relaxed_in": "r²SCAN", "before_relaxation": {"source": "a guess, made by putting other elements into another crystal's structure, and relaxing or resizing it with learned potentials", "space_group": "P2_1/c", "cell": {"a": 5.276, "b": 5.735, "c": 9.129, "beta": 124.45}, "sites": [["Li", "2a", 0, 0, 0], ["Gd", "4e", 0.2274, 0.0815, 0.7476], ["Rh", "2d", 0.5, 0, 0.5], ["O", "4e", 0.1386, 0.1836, 0.4472], ["O", "4e", 0.2735, 0.7101, 0.4446], ["O", "4e", 0.3581, 0.0347, 0.2511]]}}, "values": {"formation_energy_eV_per_atom": -2.506, "energy_above_hull_meV_per_atom": 5, "cohesive_energy_eV_per_atom": 5.72, "band_gap_eV": 0.0, "states_at_fermi_level_per_eV_per_atom": 0.19, "unenhanced_sommerfeld_coefficient_mJ_per_K2_per_mol_of_atoms": 0.45, "density_g_per_cm3": 7.56, "volume_Å3_per_atom": 11.42, "magnetic_order": "ferrimagnetic", "kind_of_order_is_decided_in_this_method": false, "net_moment_μB_per_formula_unit": 12.0, "dimensions_of_bonding": 3, "is_polar": false, "nearest_neighbours_Å": {"Rh–O": 1.93, "Li–O": 2.01, "Gd–O": 2.27}, "neighbours": {"Li": "6 O (2 at 2.01, 2 at 2.11 and 2 at 2.15 Å) [LiO₆ octahedron, angles 87 to 93°]", "Gd": "8 O at 2.27 to 2.68 Å [1 more O at 3.18 Å]", "Rh": "6 O (2 at 1.93, 2 at 1.97 and 2 at 1.98 Å) [RhO₆ octahedron]", "O1": "1 Rh at 1.98 Å, 1 Li at 2.11 Å and 3 Gd (1 at 2.31, 1 at 2.53 and 1 at 2.57 Å)", "O2": "1 Rh at 1.93 Å, 1 Li at 2.15 Å and 3 Gd (1 at 2.37, 1 at 2.52 and 1 at 2.68 Å)", "O3": "1 Rh at 1.97 Å, 1 Li at 2.01 Å and 2 Gd at 2.27 and 2.30 Å"}, "shortest_distances_of_other_pairs_Å": {"Li–Gd": 3.04, "Gd–Rh": 3.08, "Gd–Gd": 3.75, "Li–Rh": 3.79}, "lowest_mixture_of_other_formulas": [{"formula": "Gd5Rh2O12", "space_group": "C2/m", "share_of_atoms": 0.633, "formation_energy_eV_per_atom": -2.792, "structure_is_by_analogy": true}, {"formula": "Li3RhO4", "space_group": "C2/m", "share_of_atoms": 0.267, "formation_energy_eV_per_atom": -1.613, "structure_is_from": "OQMD"}, {"formula": "GdO2", "space_group": "C2/m", "share_of_atoms": 0.1, "formation_energy_eV_per_atom": -3.124, "structure_is_by_analogy": true}], "energy_above_that_mixture_meV_per_atom": 5}, "notes_on_the_results": {"notes": ["The states at the Fermi level are averaged over about 0.1 eV. Its bands overlap so little that this average may be what gives it most of them, so they and the Sommerfeld coefficient are only rough.", "Through its 6 O, Li shares faces with 2 Gd, edges with 4 Gd, and corners with 2 Gd and 6 Rh. Through its 8 O, Gd shares faces with 1 Li and 1 Rh, edges with 2 Li, 4 Gd and 2 Rh, and corners with 1 Li, 6 Gd and 1 Rh. Through its 6 O, Rh shares faces with 2 Gd, edges with 4 Gd, and corners with 6 Li and 2 Gd.", "The relaxed crystal is itself among the listed phases, one built by analogy with a form of LiLa₂RhO₆.", "The magnetic order is undecided, since the lowest states are too close to rank with confidence.", "It has no gap, as the valence and conduction bands overlap, by at least 0.07 eV."]}, "run_times": {"relaxation_and_ground_state": ["The learned potential PET-OMat, first guess at the structure, which DFT may not use (20 atoms): 10 s on 4 vCPUs (AMD EPYC).", "r²SCAN single point (20 atoms, 48 k-points, spin-polarised): 32 s on 4 vCPUs (Intel Xeon).", "r²SCAN single point, 25 runs (spin-polarised): from 14 s (20 atoms, 90 k-points, light settings) to 2.3 min (40 atoms, 210 k-points) on 16 vCPUs (Intel Xeon), summing to 14 min.", "r²SCAN relaxation, 3 runs (spin-polarised): from 38 s (20 atoms, 168 k-points, 5 steps) to 2.6 min (40 atoms, 210 k-points, 5 steps) on 16 vCPUs (Intel Xeon), summing to 4.2 min.", "r²SCAN single point with band energies, 4 runs (20 atoms, 420 k-points, spin-polarised): from 52 s (bands at 272 k-points) to 98 s (bands at 50 k-points) on 16 vCPUs, summing to 4.8 min.", "Together these used 6.2 vCPU-hours."]}}